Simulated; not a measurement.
{"fragment": "SiIN(C(CH3)(NCH3))(CH3)", "formula": "SiC4H9N2I", "face": "MnP-type RhSi(011)", "about": "Part of a network of reactions for the thermal atomic layer deposition of RhSi on itself. The slab was cut from the crystal at rev-vdW-DF2's lattice (a = 5.570, b = 3.107, c = 6.393 Å), and is 7.0 Å thick, with its lowest 50% of atoms held and Si outermost. In rev-vdW-DF2 it had the lowest surface energy of 38 endings of 9 low-index faces that aren't polar, each in its smallest cell, at chemical potentials midway between those of the film's equilibria with its two neighbouring solids. In rev-vdW-DF2's tests of this slab with Cl, CO and an adatom, a finer k-mesh than the energies' moved an energy of adsorption by up to 0.02 eV (1.2%), and more held layers by 0.05 eV (3.8%), where the percentages are of those energies' mean size. The film is taken to be this form of the crystal, though it may grow in another, or be amorphous.", "method": "Plane-wave PAW DFT. rev-vdW-DF2 made the structures and vibrations, from starts that learned potentials proposed, and r²SCAN+rVV10, optB88-vdW and RPBE are single points on those structures. optB88-vdW is close kin to rev-vdW-DF2, so their agreement shows little, and RPBE has no dispersion, so it binds large fragments too weakly. A star marks what is adsorbed. Each fragment is alone in its cell on a clean face, where a film that grows is crowded and rough. Energies are electronic, with no zero-point energy unless they say so. The slab is Rh48Si48, with its lowest 48 atoms held, in a cell of 1.58 nm² by 25 Å, with a dipole correction. Its k-mesh is 2×2 shifted for structures and 2×2 shifted for energies, which are extrapolated from a Gaussian smearing of 0.2 eV. Each energy had a search for lower electronic states. rev-vdW-DF2's also tested for a magnet, and the other methods have spin only where it found one. Free molecules and solids were relaxed in rev-vdW-DF2 too, in cells and meshes of their own, and each method has one cutoff for them and the slab. Atoms count as bonded within 1.22 times the sum of their covalent radii plus 0.1 Å, and hollows of different stacking aren't told apart. Wavenumbers are with the slab held still, so by the reduced mass the stretch of a bond to one of its atoms is too low, by up to about half where that atom is much the lighter.", "search": "The learned potential PET-MAD relaxed 112 starts, which were made by docking it at random sites. It then tried 96 changes to the lowest. Another learned potential relaxed 144 more starts. DFT relaxed 4 of the proposed structures.", "known_errors": ["Against 9 binding energies of H, O and small molecules on Ru, Rh and Ir, derived from measurements, the mean absolute error was 0.33 eV (29% of the mean size) in rev-vdW-DF2, 0.49 (43%) in r²SCAN+rVV10, 0.33 (29%) in optB88-vdW and 0.29 (25%) in RPBE. In rev-vdW-DF2, all of them were too strong. RPBE's error is mostly that of NH₃ and two alkanes, which it binds too weakly or not at all. In rev-vdW-DF2, 7 differences between them of over 0.2 eV (0.61 on average) were 25% off, and 100% had the right sign. So rev-vdW-DF2 missed our pass mark (0.2 eV and 25%, with differences under 50% off and 85% right in sign). Trends between faces are barely tested. No measured case had a halogen, a precursor or a large ligand, or was on Mo or a compound.", "A random 75 early fragments were searched again, about three times as hard and from another seed. In rev-vdW-DF2 that found a state over 0.1 eV lower (3% of a mean formation energy) in 6 of them, by at most 0.8 eV. The larger ones among them had had about 50 to 65 starts on PET-MAD, where later ones have 112."], "first_starts_that_became_something_else_on_PET-MAD": {"SiN(C(CH3)(NCH3))(CH3)* + I*": 18, "CH3CNCH3* + SiINCH3*": 5, "[CH3][N]1[C]2([CH3])[N]([CH3])[Si]12[I]*": 4, "[CH3][N]1[Si]2[N]([CH3])[C]12[CH3]* + I*": 4, "others": 6}, "formation_energy_eV": {"reaction": "4 CH4(g) + 2 NH3(g) + SiH4(g) + HI(g) → SiIN(C(CH3)(NCH3))(CH3)* + 9 H2(g)", "rev-vdW-DF2": 0.52, "r²SCAN+rVV10": 0.88, "optB88-vdW": 0.46, "RPBE": 3.19, "range": "2.73 eV, 216% of their mean size (0.42 eV without RPBE)", "signs": "agree"}, "in_rev-vdW-DF2": {"bonded": "N to 1 Si; Si to 2 Rh", "bonds_to_the_slab_Å": {"N5–Si(s)": [1.87], "Si16–Rh(s)": [2.29, 2.32]}, "own_bonds_Å": {"C1–N5": 1.47, "N5–C6": 1.33, "C6–C7": 1.5, "C6–N11": 1.35, "N11–C12": 1.47, "N11–Si16": 1.83, "Si16–I17": 2.59}, "bader_charge_e": 0.18, "bader_charges_e": {"C1": 0.3, "N5": -1.39, "C6": 1.03, "C7": 0.02, "N11": -1.41, "C12": 0.32, "Si16": 1.46, "I17": -0.44}, "work_function_eV": {"clean": 4.84, "with_it": 3.8}, "d_band_centre_of_the_bonded_atoms_when_clean_eV": -2.06, "largest_move_of_a_slab_atom_Å": 0.2, "poses_and_their_eV_above_it_on_the_structures_mesh": [["N to 1 Si; Si to 2 Rh", 0.0], ["N to 1 Si; Si to 2 Rh; I to 1 Si", 0.08]], "structure_Å": "C1 0.00 0.00 2.66; H2 -0.20 -0.40 3.66; H3 0.36 -0.82 2.02; H4 0.80 0.76 2.70; N5 -1.24 0.53 2.06; C6 -2.08 1.24 2.79; C7 -1.65 1.86 4.09; H8 -0.59 1.67 4.30; H9 -2.25 1.49 4.93; H10 -1.79 2.95 4.04; N11 -3.34 1.47 2.37; C12 -4.16 2.47 3.08; H13 -5.15 2.51 2.61; H14 -4.29 2.22 4.14; H15 -3.71 3.47 2.98; Si16 -4.26 0.38 1.22; I17 -5.90 -0.68 2.92; Si(s) -1.25 0.42 0.19; Rh(s) -5.28 1.21 -0.68; Rh(s) -3.30 -0.77 -0.51"}, "run_times": ["a search for a fragment's poses with the learned potential PET-MAD (113 atoms): 1,504 s on 16 vCPUs (AMD EPYC).", "relaxations with a learned potential, and not DFT (113 atoms): 22 s on one shared H100.", "rev-vdW-DF2 relaxation of a slab, 5 runs (96 to 113 atoms): 34 to 628 s each on 16 vCPUs (AMD EPYC, Intel Xeon).", "rev-vdW-DF2 single point on a slab, with a search for lower electronic states, 3 runs (96 to 113 atoms): 30 to 1,035 s each on 16 vCPUs (AMD EPYC, Intel Xeon).", "r²SCAN+rVV10 single point on a slab, with a search for lower electronic states, 2 runs (96 to 113 atoms): 138 to 156 s each on 16 vCPUs (AMD EPYC).", "optB88-vdW single point on a slab, with a search for lower electronic states, 2 runs (96 to 113 atoms): 26 to 42 s each on 16 vCPUs (AMD EPYC).", "RPBE single point on a slab, with a search for lower electronic states, 2 runs (96 to 113 atoms): 19 to 65 s each on 16 vCPUs (AMD EPYC, Intel Xeon).", "rev-vdW-DF2 force constants of an adsorbate by finite differences in the DFT code, 3 runs (113 atoms): 801 to 2,080 s each on 16 vCPUs (AMD EPYC, Intel Xeon)."]}